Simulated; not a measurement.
{"formula": "Ba4Ga4SnSe12", "space_group": "P-42_1c", "property": "the gap and the moments in a hybrid functional", "method": {"name": "a hybrid functional, starting from the crystal as relaxed in r²SCAN+rVV10", "program": "dft", "settings": {"hybrid": "B3LYP"}, "run_in": "B3LYP", "as_run": ["The DFT code calculated the crystal as relaxed in r²SCAN+rVV10, with no atom moved, in B3LYP, which has 20% exact exchange at every range, with parameters fitted to molecules."], "in_general": "Bands and any moments are made self-consistent in the hybrid from the ground state's magnetic order, with atoms held and without spin–orbit coupling. The less a crystal screens, the more exact exchange it needs. In our tests against 125 nonmagnetic solids' measured gaps, HSE06 was mostly nearer where PBE0 gave under 5 eV, which averaged 0.5 too wide. PBE0 was nearer above. Beyond 6.5 eV both fell short. The DFT code gives the levels and the moments, and our own scripts find the band edges among them."}, "notes": ["The DFT code calculated the crystal as relaxed in r²SCAN+rVV10, with no atom moved, in B3LYP, which has 20% exact exchange at every range, with parameters fitted to molecules."], "values": {"band_gap_by_B3LYP_in_eV": 2.72}, "structure": {"cell": {"a": 13.663, "c": 6.487}, "sites": [["Ba", "8e", 0.0207, 0.3062, 0.4534], ["Ga", "8e", 0.1431, 0.7556, 0.9477], ["Sn", "2a", 0, 0, 0], ["Se", "8e", 0.0138, 0.6417, 0.9559], ["Se", "8e", 0.0919, 0.8947, 0.7422], ["Se", "8e", 0.1961, 0.794, 0.2924]], "relaxed_in": "r²SCAN+rVV10", "starting_structure": "a measured one from the Crystallography Open Database"}, "notes_on_the_results": {"notes": ["Band gap (B3LYP): 2.72 eV, direct, at Γ. r²SCAN+rVV10's own gap is 1.93 eV, and direct."]}, "run_times": {"this_calculation": ["B3LYP single point with band energies (42 atoms, 4 k-points, bands at 6 k-points): 2.0 min on 32 vCPUs (AMD EPYC)."]}}